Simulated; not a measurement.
{"formula": "Ba2LaNbO6", "space_group": "C2/m", "property": "surface energy and band edges", "of": {"face": "(1 1 -1)", "terminations": ["O, with LaNbO2 at 0.31 Å beneath it as cut", "O, with 2 Ba at 0.19 Å beneath it as cut"]}, "method": {"name": "r²SCAN on a slab, with HSE06 for the band edges that are marked so", "program": "dft", "known_error": "In our tests on ten faces, ionisation energies were on average 0.4 eV off in HSE06 and 0.8 in r²SCAN, and up to 1.1 and 1.7 too low (MgO), and seven faces' affinities 0.3 and 0.4 eV off on average, and up to 0.9 and 1.2; the surface energy is untested."}, "notes": ["The band edges are the crystal's own, and leave out the face's states in the gap, which either side may hold.", "The cut breaks 16.1 Ba–O (2.69 to 3.28 Å), 2.7 La–O (2.39 Å) and 2.7 Nb–O (2.01 Å) bonds per nm², besides 2.7 Ba–O (3.39 Å) contacts, for the two new faces together.", "The slab's two sides differ, so its energy and stress are their means, and any pair of numbers is in the order of the terminations.", "The slab is bare and stoichiometric. A learned potential (PET-OMat) chose its cut and starting positions, from which r²SCAN relaxed it, with its middle held. A reconstruction may have been missed.", "The remaining notes are on the crystal's structure and ground state.", "In a wide-gap oxide of Ti, V, Nb, Ta, Mo or W, the gap in r²SCAN is typically 0 to 15% below the measured edge of absorption, by our tests."], "structure": {"cell": {"a": 10.529, "b": 6.092, "c": 6.171, "beta": 125.13}, "sites": [["Ba", "4i", 0.2478, 0, 0.7407], ["La", "2a", 0, 0, 0], ["Nb", "2d", 0, 0.5, 0.5], ["O", "4i", 0.2738, 0, 0.2012], ["O", "8j", 0.0402, 0.2687, 0.3152]], "relaxed_in": "r²SCAN", "starting_structure": "a measured one from the Crystallography Open Database", "slab": {"atoms": 50, "thickness_A": 21.7, "surface_cell": {"a": 6.08, "b": 6.14, "gamma": 90.4}}}, "values": {"mean_surface_energy_J_per_m2": 0.87, "ionisation_energy_eV": [5.26, 4.03], "electron_affinity_eV": [1.66, 0.43], "ionisation_energy_hse06_eV": [5.9, 4.7], "electron_affinity_hse06_eV": [1.31, 0.11], "filled_surface_states_above_valence_top_eV": 0.44, "mean_tensile_surface_stress_averaged_over_directions_N_per_m": 1.2, "outer_atoms_move_out_from_slab_middle_A": [{"O": 0.08}, {"O": -0.09}]}, "ground_state": {"method": "r²SCAN", "program": "dft", "energy_above_hull_meV_per_atom": 0, "magnetic_order": "none"}, "run_times": {"this_property": ["The learned potential PET-OMat, first guess at the structure, which DFT may not use (10 atoms): 8 s on 4 vCPUs (Intel Xeon).", "The learned potential PET-OMat, screening and relaxations of candidate slabs, 3 runs (at most 128 atoms): from 52 s (1 face) to 6.5 min (12 faces) on 16 vCPUs (Intel Xeon), summing to 8.8 min.", "r²SCAN relaxation in a fixed cell, 6 runs (cell with vacuum): from 23 s (30 atoms, 9 k-points, 5 steps) to 59 s (80 atoms, 6 k-points, 9 steps) on 16 vCPUs (AMD EPYC), summing to 4.3 min.", "r²SCAN single point, 11 runs: from 18 s (10 atoms, 1,053 k-points) to 66 s (40 atoms, 81 k-points, cell with vacuum) on 16 vCPUs (AMD EPYC), summing to 5.7 min.", "r²SCAN single point, 6 runs: from 10 s (10 atoms, 80 k-points) to 46 s (40 atoms, 4 k-points, cell with vacuum) on 4 vCPUs (AMD EPYC), summing to 2.0 min.", "r²SCAN single point with band energies, 3 runs (cell with vacuum): from 48 s (50 atoms, 16 k-points, bands at 20 k-points) to 59 s (60 atoms, 12 k-points, bands at 20 k-points) on 16 vCPUs (AMD EPYC), summing to 2.7 min.", "r²SCAN single point with band energies, 2 runs (10 atoms, bands at 1 k-point): 6 s (3×3×3 k-mesh) and 7 s (48 k-points) on 4 vCPUs (AMD EPYC).", "HSE06 single point with band energies (10 atoms, 3×3×3 k-mesh, bands at 6 k-points): 12 s on 16 vCPUs (AMD EPYC).", "HSE06 single point, 3 runs (4 k-points, cell with vacuum): from 6.2 min (30 atoms) to 1.7 h (60 atoms) on 16 vCPUs (AMD EPYC), summing to 2.0 h.", "Together these used 38 vCPU-hours.", "These runs were for 4 cuts of its faces together."]}}